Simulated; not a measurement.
{"formula": "Ba6Bi2NF", "space_group": "Fm-3m", "property": "Bader charges", "method": {"name": "r²SCAN+rVV10, with Bader's analysis of the density", "program": "our DFT code", "known_error": "In our tests on over 100 crystals, our DFT code's and VASP's mean charges of an element differed by 0.01 e in the median, and by about 0.3 e at most, in perchlorates, where our DFT code's match a calculation with all the electrons."}, "notes": ["A Bader charge is not an oxidation state: in a salt it's usually smaller, and in an alloy it also counts how the atoms share the space.", "Our own script averages the atoms' charges, and gives any maximum of the density on a bond between two like atoms of a non-metal or metalloid to those atoms.", "Electrons between the atoms, as in an electride, count as an atom's unless the density has a maximum there.", "The values leave out spin–orbit coupling."], "structure": {"cell": {"a": 10.932}, "sites": [["Ba", "24e", 0.2433, 0, 0], ["Bi", "8c", 0.25, 0.25, 0.25], ["N", "4a", 0, 0, 0], ["F", "4b", 0.5, 0.5, 0.5]], "relaxed_in": "r²SCAN+rVV10", "starting_structure": "a calculated one from the Alexandria database"}, "values": {"mean_charges_e": {"Ba": 1.11, "Bi": -1.92, "N": -1.87, "F": -0.91}, "mean_basin_volumes_Å3": {"Ba": 29.9, "Bi": 57.7, "N": 17.5, "F": 14.2}}, "ground_state": {"method": "r²SCAN+rVV10", "program": "our DFT code", "energy_above_hull_meV_per_atom": 56, "magnetic_order": "none"}, "run_times": {"this_property": ["Our DFT code, r²SCAN+rVV10 single point with Bader charges (10 atoms, 7×7×7 k-mesh): 21 s on 4 vCPUs (AMD EPYC)."]}}